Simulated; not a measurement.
{"formula": "Ti2Ni2Sb", "space_group": "P4/mbm", "property": "electric field gradients and quadrupole couplings", "method": {"name": "r²SCAN", "program": "our DFT code", "known_error": "In our tests on 74 crystals, 83 quadrupole couplings of various elements lay typically 10% from the measured ones, and within 25% four times in five, though small ones can be far off."}, "notes": ["The gradients are for atoms at rest. Vzz is the tensor's principal value of largest size. A coupling is the size of eQVzz/h, for the isotope's tabulated quadrupole moment Q (Stone, IAEA, INDC(NDS)-0833, 2021).", "Spin–orbit coupling is left out, which can move the gradients at and beside Sb. In our tests it moved some heavy elements' by next to nothing, and Bi's in Bi₂Se₃ by over half.", "The gradient at Ni is less sure than the known error says. In our repeats of gradients over 0.3 × 10²¹ V/m² that passed our other checks, our DFT code's and VASP's sizes differed by over a quarter at 17 of 48 sites of Ni and 12 of 44 of Ir, against 4% of all others."], "caution": "Some of these results are doubtful; see the notes after them.", "values": {"sites": {"Ti": {"Vzz_1e21_V_per_m2": -4.42, "asymmetry": 0.81, "isotope": "49Ti", "quadrupole_coupling_size_MHz": 26.4, "highest_NQR_line_MHz": 5.26}, "Ni": {"Vzz_1e21_V_per_m2": 2.68, "asymmetry": 0.61, "isotope": "61Ni", "quadrupole_coupling_size_MHz": 10.5, "highest_NQR_line_MHz": 5.58}, "Sb": {"Vzz_1e21_V_per_m2": 1.87, "asymmetry": 0.0, "Vzz_axis": "along c", "isotope": "121Sb", "quadrupole_coupling_size_MHz": 24.6, "highest_NQR_line_MHz": 7.39}}}, "structure": {"cell": {"a": 6.604, "c": 3.411}, "sites": [["Ti", "4g", 0.1649, 0.6649, 0], ["Ni", "4h", 0.3731, 0.8731, 0.5], ["Sb", "2b", 0, 0, 0.5]], "relaxed_in": "r²SCAN", "starting_structure": "a calculated one from the Alexandria database"}, "ground_state": {"method": "r²SCAN", "program": "our DFT code", "energy_above_hull_meV_per_atom": 102, "magnetic_order": "none"}, "notes_on_the_results": {"notes": ["By Löwdin's projections, Sb's p orbital along the axis of Vzz holds 1.24 electrons, and the two across it 1.29 each on average. These counts move charge from anions to cations, so they compare only between sites with like neighbours, and to about 0.03 electron. In our tests an imbalance of under 0.2 electron followed the gradient poorly.", "At Ti and Ni, a coarser mesh of k-points may change the gradient by up to a quarter, or by 0.04 × 10²¹ V/m² where it is small.", "Where the asymmetry is near 1, Vzz's sign and axis say little."]}, "run_times": {"this_property": ["Our DFT code, r²SCAN single point with electric field gradients (10 atoms, 2,592 k-points): 41 s on 16 vCPUs (Intel Xeon).", "Our DFT code, r²SCAN single point with electric field gradients (10 atoms, 1,200 k-points): 64 s on 4 vCPUs (Intel Xeon).", "Our DFT code, r²SCAN single point (10 atoms, 576 k-points): 48 s on 4 vCPUs (Intel Xeon).", "Together these used 18 vCPU-minutes."]}}